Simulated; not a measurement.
{"formula": "K8Au6O", "space_group": "R-3", "property": "Mössbauer parameters", "of": {"nucleus": "197Au"}, "method": {"name": "r²SCAN", "program": "dft", "known_error": "Those of linear gold(I) were 11 to 38% too small, and those of square-planar gold(III) up to 1.9 mm/s off, most of all where the measured one is near zero."}, "notes": ["Spin–orbit coupling is left out, which can move the gradients at and beside Au. In our tests it moved some heavy elements' by next to nothing, and Bi's in Bi₂Se₃ by over half.", "The line was fitted to shifts from −1.47 to +2.45 mm/s, so one outside that range may be further off.", "The remaining notes are on the crystal's structure and ground state.", "In an intermetallic compound, boride, carbide or silicide of a transition metal, the gap in r²SCAN can be too wide as well as too narrow."], "structure": {"cell": {"a": 9.825, "c": 17.966}, "sites": [["K", "6c", 0, 0, 0.3637], ["K", "18f", 0.0058, 0.2216, 0.083], ["Au", "18f", 0.0249, 0.4306, 0.9321], ["O", "3a", 0, 0, 0]], "relaxed_in": "r²SCAN", "starting_structure": "a calculated one from the Alexandria database"}, "values": {"sites": {"Au": {"isomer_shift_mm_per_s": null, "quadrupole_splitting_mm_per_s": -1.69, "Vzz_1e21_V_per_m2": -15.8, "asymmetry": 0.22, "Vzz_axis": "towards a neighbouring Au"}}}, "ground_state": {"method": "r²SCAN", "program": "dft", "energy_above_hull_meV_per_atom": 48, "magnetic_order": "none"}, "notes_on_the_results": {"notes": ["The parameters are for atoms at rest. Velocities are for the γ ray of 77.3 keV. The splitting has the sign of eQVzz, for the ground level's tabulated quadrupole moment Q of +547 mb (Stone, IAEA, INDC(NDS)-0833, 2021).", "At Au the isomer shift comes out as +7.72 mm/s.", "By Löwdin's projections in the DFT code, Au's d orbitals hold 9.94 electrons, and dxy + dx²−y² − (dxz + dyz)/2 − dz² is +0.01, with z along the axis of Vzz. These counts move charge from anions to cations, so they compare only between sites with like neighbours, and to about 0.03 electron. A positive imbalance makes Vzz more positive, but uneven p orbitals, which aren't counted, often outweigh it.", "The isomer shift is against a source in Pt, from the density at the nucleus by a straight line that is fitted to the measured shifts of 12 sites. It misses those by nearly a fifth of their range, so the shift isn't given as a value."]}, "run_times": {"this_property": ["r²SCAN single point with electric field gradients (15 atoms, 80 k-points): 25 s on 4 vCPUs (Intel Xeon).", "r²SCAN single point (15 atoms, 80 k-points): 17 s on 4 vCPUs (AMD EPYC).", "Together these used 2.8 vCPU-minutes."]}}